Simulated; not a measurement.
{"formula": "Pd5AlSb", "space_group": "P4/mmm", "property": "Bader charges", "method": {"name": "r²SCAN, with Bader's analysis of the density", "program": "our DFT code", "known_error": "In our tests on over 100 crystals, our DFT code's and VASP's mean charges of an element differed by 0.01 e in the median, and by about 0.3 e at most, in perchlorates, where our DFT code's match a calculation with all the electrons."}, "notes": ["Sites are numbered by element in the order of the structure's list, and are given only where an element's atoms differ by 0.05 e or more.", "A Bader charge is not an oxidation state: in a salt it's usually smaller, and in an alloy it also counts how the atoms share the space.", "Our own script averages the atoms' charges, and gives any maximum of the density on a bond between two like atoms of a non-metal or metalloid to those atoms.", "Electrons between the atoms, as in an electride, count as an atom's unless the density has a maximum there.", "The values leave out spin–orbit coupling."], "caution": "The crystal's structure or ground state is in some doubt; see the notes after the results.", "values": {"mean_charges_e": {"Pd": -0.52, "Al": 1.98, "Sb": 0.62}, "charges_of_unlike_sites_e": {"Pd1": -0.23, "Pd2": -0.59}, "mean_basin_volumes_Å3": {"Pd": 18.0, "Al": 5.6, "Sb": 17.3}}, "structure": {"cell": {"a": 4.037, "c": 6.927}, "sites": [["Pd", "1a", 0, 0, 0], ["Pd", "4i", 0, 0.5, 0.2869], ["Al", "1b", 0, 0, 0.5], ["Sb", "1c", 0.5, 0.5, 0]], "relaxed_in": "r²SCAN", "starting_structure": "a calculated one from the Alexandria database"}, "ground_state": {"method": "r²SCAN", "program": "our DFT code", "energy_above_hull_meV_per_atom": 78, "magnetic_order": "none"}, "notes_on_the_results": {"notes": ["The remaining notes are on the crystal's structure and ground state.", "Another structure of this formula, one from OQMD in space group P4/mmm too but with its atoms arranged differently, lies 58 meV per atom below the crystal."]}, "run_times": {"this_property": ["Our DFT code, r²SCAN single point with Bader charges (7 atoms, 720 k-points): 14 s on 4 vCPUs (AMD EPYC)."]}}